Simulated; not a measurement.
{"material": "AgZn on c-BN(001)", "family": "contacts to nitride semiconductors", "design": {"semiconductor": "c-BN", "face": "(001)", "contact": "AgZn"}, "name": "AgZn on c-BN(001)", "semiconductor": "c-BN", "semiconductor_face": "(001)", "contact": "AgZn", "contact_structure": "relaxed from COD 9008800", "contact_space_group": "Pm-3m", "spin": "none, so any magnetic order is left out", "terminating_element": null, "segregated_element": null, "method": "Periodic cells of alternating semiconductor and contact, each with two interfaces and its own orientation of the contact, which takes the strain. The learned potential PET-MAD chose each cell's endings and arrangement. Our DFT code then relaxed all but the semiconductor's middle in r²SCAN (PAW, 480 eV). A barrier joins r²SCAN's Fermi level to the bulk's HSE06 band edges through the electrostatic potential in that middle, with spin–orbit coupling in the valence edge. It and the interface energy are means of the cell's two interfaces. The interface energy is against the bulk semiconductor and the strained contact, whose strain energy is the learned potential's, at the chemical potentials given, which are in the middle of any range that is left free, and against the pure element for any added atoms. That with no reservoir has each cell at the potentials that favour it least, of those that the two crystals allow. A relaxation has settled once its forces are under 0.12 eV/Å and the next step promises under 0.03 eV, or once they are under 0.35 eV/Å and two steps have gained under 0.03 eV.", "check_against_measurements": {"summary": "This method failed its comparison with measurements on such contacts. Against published electron barriers of 13 contacts on GaN and AlN, it was 1.16 eV off (root mean square), though studies of n-type and p-type layers differ by more than that among themselves. Within one study, the difference between two contacts was 1.00 eV off, which is worse than the 0.42 eV of predicting none. AlGaN₂, BN, most compounds and interface energies are unchecked. That comparison came before the search was made to favour stoichiometric faces, and a rerun of most of its cases was still worse than predicting none. The calculated gaps of GaN and AlN are 3.15 and 5.61 eV, against a measured 3.43 (Liu et al., MRS Proceedings) and 6.02 (Physical Review B 82, 075208, 2010). So these values are this method's, and aren't known to be a real contact's.", "properties": {}}, "notes": ["with one cell, the barrier is that of the arrangement found, and another search could give a different one", "every interface is clean and at 0 K; the search lets the outer 3 to 4 Å of each crystal mix, which for a reactive metal can take up most or all of the contact, as that may be only 11 Å thick", "the search is short and can miss the lowest arrangement, and the barriers have no image lowering or band bending", "the k-mesh is shifted to leave out the zone's centre, so states at a band's very edge aren't sampled; a negative barrier means that the Fermi level lies in the band, and its size is rough", "VASP supplied the band edges' small steps from the k-mesh to the true extrema, and the spin–orbit shift", "in choosing the cells, any more or less N than a stoichiometric face has was priced at whichever end of the semiconductor's range of chemical potentials favours it least"], "electron_barrier_eV": 2.58, "hole_barrier_eV": 3.2, "hse06_band_gap_eV": 5.78, "interface_energy_J_per_m2": 4.63, "interface_energy_with_no_reservoir_J_per_m2": 4.65, "values_are": "means over the cells", "cells_without_a_result": 0, "barrier_standard_error_eV": 0.27, "barrier_standard_error_is": "from the 0.27 eV by which such a contact's cells usually scatter", "chemical_potentials_against_the_elements_eV": {"B": -1.32, "N": -1.32, "Ag": -0.03, "Zn": -0.03}, "cells": [{"contact_face": "(100)", "contact_strains_percent": [2.9, 2.9], "area_angstrom2": 52.2, "formula": "Ag21B80N80Zn26", "electron_barrier_eV": 2.58, "hole_barrier_eV": 3.2, "interface_energy_J_per_m2": 4.63, "rough_electron_barriers_at_the_semiconductors_upper_and_lower_faces_from_the_field_in_its_middle_eV": [2.5, 2.67], "k_mesh": [4, 4, 1], "largest_force_eV_per_angstrom": 0.289, "relaxation_settled": true, "thickest_mixed_layer_angstrom": 0.0, "contact_atoms": 47, "contact_atoms_over_3.6_angstrom_from_the_semiconductors": 28, "structure_from_the_learned_potential": {"lattice_angstrom": [[5.11, 5.11, 0.0], [-5.11, 5.11, 0.0], [0.91, -1.214, 33.356]], "species": ["Zn", "Zn", "Zn", "Zn", "Zn", "Ag", "Ag", "Ag", "Ag", "Ag", "Ag", "Zn", "Zn", "Zn", "Zn", "Zn", "N", "N", "N", "N", "B", "B", "B", "B", "B", "B", "B", "B", "N", "N", "N", "N", "N", "N", "N", "N", "B", "B", "B", "B", "B", "B", "B", "B", "N", "N", "N", "N", "N", "N", "N", "N", "B", "B", "B", "B", "B", "B", "B", "B", "N", "N", "N", "N", "N", "N", "N", "N", "B", "B", "B", "B", "B", "B", "B", "B", "N", "N", "N", "N", "N", "N", "N", "N", "B", "B", "B", "B", "B", "B", "B", "B", "N", "N", "N", "N", "N", "N", "N", "N", "B", "B", "B", "B", "B", "B", "B", "B", "N", "N", "N", "N", "N", "N", "N", "N", "B", "B", "B", "B", "B", "B", "B", "B", "N", "N", "N", "N", "N", "N", "N", "N", "B", "B", "B", "B", "B", "B", "B", "B", "N", "N", "N", "N", "N", "N", "N", "N", "B", "B", "B", "B", "B", "B", "B", "B", "N", "N", "N", "N", "N", "N", "N", "N", "B", "B", "B", "B", "B", "B", "B", "B", "N", "N", "N", "N", "Zn", "Zn", "Zn", "Zn", "Zn", "Zn", "Ag", "Ag", "Ag", "Ag", "Ag", "Zn", "Zn", "Zn", "Zn", "Zn", "Ag", "Ag", "Ag", "Ag", "Ag", "Zn", "Zn", "Zn", "Zn", "Zn", "Ag", "Ag", "Ag", "Ag", "Ag"], "cartesian_positions_angstrom": [[2.921, 5.015, -12.9], [-1.25, 3.046, -12.876], [1.95, 2.153, -12.698], [-0.432, 6.324, -12.654], [0.446, 8.91, -12.562], [0.769, 4.21, -11.475], [-2.56, 4.952, -11.449], [-0.205, 1.063, -11.347], [1.994, 6.971, -11.32], [3.534, 3.577, -10.641], [-0.531, 6.212, -9.819], [-1.146, 3.493, -9.81], [0.973, 8.837, -9.598], [-3.31, 6.588, -9.572], [3.5, 5.779, -9.063], [1.349, 4.566, -8.978], [-1.276, 2.48, -8.154], [1.259, 7.55, -8.135], [-3.839, 5.135, -8.111], [1.301, 2.697, -8.118], [2.557, 7.623, -7.358], [-0.022, 2.557, -7.336], [0.307, 7.626, -7.123], [-4.88, 5.109, -7.117], [2.218, 5.118, -7.119], [-2.821, 5.113, -7.106], [2.262, 2.588, -7.088], [0.421, 5.104, -7.022], [-0.035, 8.924, -6.372], [-2.524, 6.4, -6.374], [-2.532, 3.855, -6.348], [-0.015, 1.261, -6.327], [-0.008, 6.389, -6.334], [-0.019, 3.839, -6.32], [2.571, 3.811, -6.31], [2.558, 6.396, -6.304], [-1.276, 3.846, -5.422], [3.826, 6.375, -5.417], [-1.28, 8.932, -5.412], [-1.268, 6.395, -5.42], [-3.799, 3.833, -5.391], [1.239, 1.28, -5.375], [1.323, 6.404, -5.37], [1.253, 3.819, -5.371], [-1.282, 2.555, -4.529], [-3.834, 5.11, -4.518], [3.837, 5.097, -4.519], [-1.273, 7.661, -4.519], [1.285, 7.679, -4.508], [1.267, 2.545, -4.501], [-1.279, 5.124, -4.524], [1.284, 5.11, -4.511], [5.101, 5.107, -3.597], [-0.02, 2.554, -3.597], [-2.54, 2.559, -3.598], [-2.546, 5.113, -3.599], [2.558, 2.551, -3.594], [2.564, 5.108, -3.597], [-0.001, 5.114, -3.601], [0.003, 7.668, -3.596], [0.0, 1.278, -2.71], [0.0, 3.832, -2.71], [-2.555, 3.832, -2.71], [-2.555, 6.387, -2.71], [2.555, 3.832, -2.71], [2.555, 6.387, -2.71], [0.0, 6.387, -2.71], [0.0, 8.942, -2.71], [-3.832, 3.832, -1.807], [1.278, 1.278, -1.807], [3.832, 6.387, -1.807], [-1.278, 3.832, -1.807], [-1.278, 6.387, -1.807], [3.832, 3.832, -1.807], [1.278, 3.832, -1.807], [1.278, 6.387, -1.807], [-3.832, 5.11, -0.903], [1.278, 2.555, -0.903], [-1.278, 2.555, -0.903], [-1.278, 5.11, -0.903], [-1.278, 7.665, -0.903], [3.832, 5.11, -0.903], [1.278, 5.11, -0.903], [1.278, 7.665, -0.903], [-2.555, 2.555, 0.0], [-2.555, 5.11, 0.0], [5.11, 5.11, 0.0], [0.0, 2.555, 0.0], [0.0, 5.11, 0.0], [0.0, 7.665, 0.0], [2.555, 2.555, 0.0], [2.555, 5.11, 0.0], [-2.555, 3.832, 0.903], [-2.555, 6.387, 0.903], [0.0, 1.278, 0.903], [0.0, 3.832, 0.903], [0.0, 6.387, 0.903], [0.0, 8.942, 0.903], [2.555, 3.832, 0.903], [2.555, 6.387, 0.903], [3.832, 6.387, 1.807], [-1.278, 3.832, 1.807], [-3.832, 3.832, 1.807], [1.278, 1.278, 1.807], [1.278, 3.832, 1.807], [1.278, 6.387, 1.807], [-1.278, 6.387, 1.807], [3.832, 3.832, 1.807], [-1.278, 2.555, 2.71], [-1.278, 5.11, 2.71], [-3.832, 5.11, 2.71], [1.278, 2.555, 2.71], [1.278, 5.11, 2.71], [1.278, 7.665, 2.71], [-1.278, 7.665, 2.71], [3.832, 5.11, 2.71], [5.112, 5.109, 3.603], [-0.001, 2.556, 3.602], [2.556, 7.66, 3.603], [-2.554, 5.113, 3.602], [2.556, 2.563, 3.601], [2.555, 5.108, 3.603], [-0.001, 5.114, 3.601], [0.001, 7.663, 3.602], [0.006, 8.938, 4.511], [-2.554, 6.397, 4.508], [-2.548, 3.828, 4.505], [2.551, 3.835, 4.515], [-0.001, 1.279, 4.51], [2.557, 6.382, 4.513], [-0.003, 3.837, 4.505], [0.001, 6.388, 4.513], [1.29, 8.935, 5.39], [3.836, 3.835, 5.394], [1.278, 6.382, 5.401], [1.279, 1.293, 5.391], [1.267, 3.833, 5.398], [3.836, 6.378, 5.4], [-1.277, 6.393, 5.398], [-1.274, 3.828, 5.397], [-3.819, 5.115, 6.283], [1.281, 7.656, 6.313], [-1.267, 7.671, 6.31], [3.835, 5.1, 6.31], [1.264, 5.104, 6.31], [-1.279, 5.109, 6.308], [1.276, 2.57, 6.318], [-1.272, 2.551, 6.314], [-5.073, 5.103, 7.158], [-2.57, 5.118, 7.162], [2.572, 2.596, 7.193], [2.534, 5.096, 7.196], [-0.001, 7.634, 7.201], [2.575, 7.629, 7.19], [0.002, 5.104, 7.209], [-0.015, 2.583, 7.211], [0.048, 8.97, 8.097], [0.028, 1.248, 8.109], [-2.57, 6.408, 8.11], [2.554, 3.832, 8.115], [2.574, 6.387, 8.115], [-2.567, 3.832, 8.129], [-0.006, 6.382, 8.143], [-0.027, 3.828, 8.182], [3.856, 5.986, 8.839], [1.271, 8.653, 8.874], [1.265, 1.555, 8.888], [-1.292, 6.208, 8.915], [-1.314, 4.113, 8.913], [3.857, 4.127, 8.948], [1.328, 6.346, 9.138], [1.353, 3.835, 9.173], [1.23, 7.689, 9.901], [-1.406, 5.148, 9.918], [1.25, 2.474, 9.944], [1.439, 5.099, 9.974], [-0.707, 8.065, 10.752], [3.356, 5.204, 10.769], [-0.308, 2.169, 11.196], [-2.596, 6.12, 11.361], [0.154, 5.055, 11.418], [2.048, 7.982, 11.637], [-4.673, 4.916, 12.594], [1.733, 3.003, 13.052], [-0.551, 6.94, 13.085], [-1.196, 3.75, 13.168], [2.736, 5.949, 13.187], [-2.62, 5.799, 14.388], [1.56, 8.106, 14.384], [3.822, 3.962, 14.552], [-0.193, 1.707, 14.579], [0.668, 4.96, 14.602], [-4.424, 4.873, 16.143], [-0.415, 6.984, 15.988], [-1.43, 3.826, 16.012], [2.724, 5.991, 16.057], [1.75, 2.841, 16.046], [-2.393, 5.912, 17.534], [1.7, 7.95, 17.551], [0.634, 4.886, 17.448], [-0.368, 1.828, 17.618], [3.733, 3.939, 17.578], [-4.323, 4.863, 19.106], [-0.358, 6.921, 18.912], [-1.403, 3.909, 19.066], [2.605, 5.914, 19.089], [1.682, 2.911, 19.023]]}, "structure_relaxed_in_r2scan": {"lattice_angstrom": [[5.11, 5.11, 0.0], [-5.11, 5.11, 0.0], [0.828, -1.114, 33.112]], "species": ["Zn", "Zn", "Zn", "Zn", "Zn", "Ag", "Ag", "Ag", "Ag", "Ag", "Ag", "Zn", "Zn", "Zn", "Zn", "Zn", "N", "N", "N", "N", "B", "B", "B", "B", "B", "B", "B", "B", "N", "N", "N", "N", "N", "N", "N", "N", "B", "B", "B", "B", "B", "B", "B", "B", "N", "N", "N", "N", "N", "N", "N", "N", "B", "B", "B", "B", "B", "B", "B", "B", "N", "N", "N", "N", "N", "N", "N", "N", "B", "B", "B", "B", "B", "B", "B", "B", "N", "N", "N", "N", "N", "N", "N", "N", "B", "B", "B", "B", "B", "B", "B", "B", "N", "N", "N", "N", "N", "N", "N", "N", "B", "B", "B", "B", "B", "B", "B", "B", "N", "N", "N", "N", "N", "N", "N", "N", "B", "B", "B", "B", "B", "B", "B", "B", "N", "N", "N", "N", "N", "N", "N", "N", "B", "B", "B", "B", "B", "B", "B", "B", "N", "N", "N", "N", "N", "N", "N", "N", "B", "B", "B", "B", "B", "B", "B", "B", "N", "N", "N", "N", "N", "N", "N", "N", "B", "B", "B", "B", "B", "B", "B", "B", "N", "N", "N", "N", "Zn", "Zn", "Zn", "Zn", "Zn", "Zn", "Ag", "Ag", "Ag", "Ag", "Ag", "Zn", "Zn", "Zn", "Zn", "Zn", "Ag", "Ag", "Ag", "Ag", "Ag", "Zn", "Zn", "Zn", "Zn", "Zn", "Ag", "Ag", "Ag", "Ag", "Ag"], "cartesian_positions_angstrom": [[2.875, 4.804, -12.799], [-1.309, 2.791, -12.748], [1.875, 1.99, -12.499], [-0.576, 6.266, -12.319], [0.419, 8.706, -12.419], [0.691, 4.096, -11.414], [-2.588, 4.775, -11.424], [-0.284, 0.799, -11.24], [1.891, 6.715, -11.176], [3.496, 3.337, -10.575], [-0.767, 5.876, -9.466], [-1.214, 3.092, -9.966], [0.908, 8.811, -9.588], [-3.434, 6.559, -9.589], [3.595, 5.612, -8.93], [1.324, 4.537, -8.937], [-1.282, 2.432, -8.158], [1.256, 7.543, -8.128], [-3.865, 5.127, -8.119], [1.293, 2.688, -8.102], [2.554, 7.605, -7.372], [-0.036, 2.554, -7.335], [0.304, 7.623, -7.126], [-4.93, 5.114, -7.144], [2.319, 5.113, -7.135], [-2.783, 5.104, -7.169], [2.259, 2.588, -7.09], [0.271, 5.12, -7.174], [-0.023, 8.92, -6.358], [-2.551, 6.401, -6.357], [-2.544, 3.849, -6.355], [-0.014, 1.261, -6.313], [0.004, 6.388, -6.321], [-0.016, 3.843, -6.331], [2.562, 3.821, -6.31], [2.539, 6.374, -6.292], [-1.28, 3.846, -5.456], [3.817, 6.38, -5.43], [-1.282, 8.931, -5.426], [-1.273, 6.391, -5.438], [-3.806, 3.828, -5.415], [1.238, 1.281, -5.393], [1.298, 6.392, -5.386], [1.236, 3.823, -5.402], [-1.282, 2.559, -4.522], [-3.833, 5.108, -4.517], [3.833, 5.097, -4.514], [-1.274, 7.66, -4.521], [1.284, 7.673, -4.508], [1.269, 2.551, -4.503], [-1.282, 5.118, -4.528], [1.272, 5.102, -4.503], [5.102, 5.107, -3.612], [-0.015, 2.555, -3.612], [-2.547, 2.559, -3.613], [-2.548, 5.111, -3.616], [2.558, 2.554, -3.612], [2.556, 5.106, -3.611], [-0.009, 5.111, -3.614], [-0.0, 7.667, -3.611], [0.0, 1.278, -2.71], [0.0, 3.832, -2.71], [-2.555, 3.832, -2.71], [-2.555, 6.387, -2.71], [2.555, 3.832, -2.71], [2.555, 6.387, -2.71], [0.0, 6.387, -2.71], [0.0, 8.942, -2.71], [-3.832, 3.832, -1.807], [1.278, 1.278, -1.807], [3.832, 6.387, -1.807], [-1.278, 3.832, -1.807], [-1.278, 6.387, -1.807], [3.832, 3.832, -1.807], [1.278, 3.832, -1.807], [1.278, 6.387, -1.807], [-3.832, 5.11, -0.903], [1.278, 2.555, -0.903], [-1.278, 2.555, -0.903], [-1.278, 5.11, -0.903], [-1.278, 7.665, -0.903], [3.832, 5.11, -0.903], [1.278, 5.11, -0.903], [1.278, 7.665, -0.903], [-2.555, 2.555, 0.0], [-2.555, 5.11, 0.0], [5.11, 5.11, 0.0], [0.0, 2.555, 0.0], [0.0, 5.11, 0.0], [0.0, 7.665, 0.0], [2.555, 2.555, 0.0], [2.555, 5.11, 0.0], [-2.555, 3.832, 0.903], [-2.555, 6.387, 0.903], [0.0, 1.278, 0.903], [0.0, 3.832, 0.903], [0.0, 6.387, 0.903], [0.0, 8.942, 0.903], [2.555, 3.832, 0.903], [2.555, 6.387, 0.903], [3.832, 6.387, 1.807], [-1.278, 3.832, 1.807], [-3.832, 3.832, 1.807], [1.278, 1.278, 1.807], [1.278, 3.832, 1.807], [1.278, 6.387, 1.807], [-1.278, 6.387, 1.807], [3.832, 3.832, 1.807], [-1.278, 2.555, 2.71], [-1.278, 5.11, 2.71], [-3.832, 5.11, 2.71], [1.278, 2.555, 2.71], [1.278, 5.11, 2.71], [1.278, 7.665, 2.71], [-1.278, 7.665, 2.71], [3.832, 5.11, 2.71], [5.111, 5.11, 3.61], [-0.001, 2.559, 3.612], [2.556, 7.67, 3.612], [-2.556, 5.106, 3.609], [2.555, 2.557, 3.612], [2.555, 5.114, 3.61], [-0.001, 5.108, 3.612], [-0.0, 7.662, 3.611], [-0.002, 8.94, 4.511], [-2.56, 6.387, 4.509], [-2.56, 3.833, 4.52], [2.554, 3.838, 4.509], [0.001, 1.28, 4.511], [2.546, 6.389, 4.513], [-0.003, 3.835, 4.52], [-0.008, 6.384, 4.512], [1.273, 8.931, 5.414], [3.832, 3.836, 5.416], [1.27, 6.384, 5.418], [1.274, 1.287, 5.411], [1.276, 3.841, 5.418], [3.831, 6.385, 5.409], [-1.285, 6.385, 5.415], [-1.283, 3.834, 5.42], [-3.837, 5.11, 6.3], [1.274, 7.652, 6.327], [-1.274, 7.664, 6.314], [3.829, 5.114, 6.314], [1.274, 5.112, 6.321], [-1.295, 5.111, 6.323], [1.266, 2.568, 6.318], [-1.28, 2.552, 6.324], [-5.098, 5.108, 7.198], [-2.588, 5.125, 7.203], [2.557, 2.595, 7.208], [2.546, 5.108, 7.238], [-0.008, 7.629, 7.226], [2.567, 7.621, 7.218], [0.001, 5.113, 7.234], [-0.019, 2.583, 7.23], [0.013, 8.964, 8.118], [0.008, 1.244, 8.132], [-2.572, 6.414, 8.105], [2.568, 3.833, 8.121], [2.588, 6.381, 8.141], [-2.578, 3.82, 8.128], [-0.011, 6.372, 8.135], [-0.038, 3.842, 8.157], [3.86, 6.224, 8.994], [1.263, 8.654, 8.893], [1.273, 1.574, 8.895], [-1.296, 6.319, 8.996], [-1.322, 4.09, 8.937], [3.837, 3.901, 8.965], [1.313, 6.353, 9.152], [1.319, 3.847, 9.18], [1.232, 7.693, 9.909], [-1.424, 5.133, 9.919], [1.229, 2.513, 9.919], [1.419, 5.108, 9.978], [-0.834, 7.861, 10.717], [3.339, 5.12, 10.7], [-0.475, 2.14, 10.941], [-2.512, 5.526, 11.59], [0.186, 4.997, 11.469], [1.676, 7.951, 11.782], [-4.937, 4.869, 12.607], [1.631, 2.786, 12.911], [-0.642, 6.895, 13.079], [-1.269, 3.539, 13.089], [2.597, 5.868, 13.118], [-2.709, 5.638, 14.303], [1.46, 7.994, 14.397], [3.642, 3.873, 14.525], [-0.323, 1.569, 14.522], [0.558, 4.827, 14.478], [-4.551, 4.763, 16.076], [-0.563, 6.873, 15.904], [-1.517, 3.694, 15.94], [2.627, 5.88, 15.989], [1.605, 2.72, 15.9], [-2.522, 5.807, 17.411], [1.575, 7.81, 17.467], [0.538, 4.786, 17.306], [-0.504, 1.669, 17.595], [3.609, 3.844, 17.515], [-4.362, 4.702, 19.05], [-0.501, 6.78, 18.827], [-1.447, 3.831, 18.915], [2.402, 5.769, 19.046], [1.546, 2.817, 18.889]]}}], "run_times": ["structure search with the learned potential PET-MAD, 2 runs (137 to 207 atoms): 894 to 1,112 s each on 16 vCPUs (AMD EPYC).", "r²SCAN relaxation in our DFT code (207 atoms): 636 s on 16 vCPUs (Intel Xeon).", "r²SCAN single point in our DFT code (207 atoms): 877 s on 16 vCPUs (Intel Xeon)."]}